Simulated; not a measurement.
{"formula": "GaAl3N4", "space_group": "Pmn2_1", "property": "Raman spectrum", "method": {"name": "harmonic modes at Γ, from force constants, Born charges and Raman tensors by perturbation theory in r²SCAN, with Placzek's formula for a powder's areas at 532 nm and 300 K, off resonance", "program": "The DFT code, with our own scripts for the modes, their symmetries and their areas", "known_error": "In our tests on 40 insulators, half of 110 measured Raman lines were met within 1.4%, and nine in ten within 7%; the line of largest area was the one that is measured strongest in 8 of 10 crystals (whose spectra we took from memory), and no efficiency was set against a measured one."}, "notes": ["Strongest means of largest area. Widths aren't calculated, and a narrow line may stand taller.", "Only a few kinds of bond are examined in naming a mode's motion, so it may also stretch others.", "The remaining notes are on the crystal's structure and ground state.", "The gap in r²SCAN is typically 20 to 30% too narrow, by our tests."], "caution": "Some of these results are doubtful; see the notes after them.", "structure": {"cell": {"a": 6.248, "b": 5.41, "c": 5.039}, "sites": [["Ga", "2a", 0, 0.1661, 0], ["Al", "2a", 0, 0.8314, 0.4996], ["Al", "4b", 0.2499, 0.3339, 0.4995], ["N", "2a", 0, 0.1651, 0.3899], ["N", "2a", 0, 0.8248, 0.876], ["N", "4b", 0.2444, 0.6631, 0.3758]], "relaxed_in": "r²SCAN", "starting_structure": "a calculated one from the Alexandria database"}, "values": {"lines_allowed_by_symmetry": 45, "strongest_line_cm-1": 600, "strongest_line_percent_of_area": 21, "strongest_line_efficiency_1e-9_per_cm_per_sr": 29, "total_efficiency_1e-9_per_cm_per_sr": 140, "lines": [{"frequency_cm-1": 173, "symmetry": "A2", "area_percent_of_strongest": 6, "kinetic_energy_and_motion": "Ga 74%"}, {"frequency_cm-1": 186, "symmetry": "A1", "area_percent_of_strongest": 2, "kinetic_energy_and_motion": "Ga 75%"}, {"frequency_cm-1": 200, "symmetry": "B2", "area_percent_of_strongest": "<1", "kinetic_energy_and_motion": "Ga 88%"}, {"frequency_cm-1": 235, "symmetry": "A2", "area_percent_of_strongest": "<1", "kinetic_energy_and_motion": "Al 70%, N 30%"}, {"frequency_cm-1": 266, "symmetry": "B1", "area_percent_of_strongest": "<1", "kinetic_energy_and_motion": "Ga 49%, Al 36%"}, {"frequency_cm-1": 277, "symmetry": "A1", "area_percent_of_strongest": "<1", "kinetic_energy_and_motion": "Al 64%, N 24%"}, {"frequency_cm-1": 282, "symmetry": "A1", "area_percent_of_strongest": 4, "kinetic_energy_and_motion": "Ga 61%, Al 28%"}, {"frequency_cm-1": 290, "symmetry": "B2", "area_percent_of_strongest": "<1", "kinetic_energy_and_motion": "Ga 50%, Al 36%"}, {"frequency_cm-1": 299, "symmetry": "A2", "area_percent_of_strongest": "<1", "kinetic_energy_and_motion": "Al 78%, N 22%"}, {"frequency_cm-1": 308, "symmetry": "B2", "area_percent_of_strongest": 2, "kinetic_energy_and_motion": "Al 72%, N 18%"}, {"frequency_cm-1": 323, "symmetry": "B1", "area_percent_of_strongest": "<1", "kinetic_energy_and_motion": "Al 76%, N 22%"}, {"frequency_cm-1": 380, "symmetry": "A2", "area_percent_of_strongest": 8, "kinetic_energy_and_motion": "Al 58%, N 24%, Ga 18%"}, {"frequency_cm-1": 401, "symmetry": "B1", "area_percent_of_strongest": "<1", "kinetic_energy_and_motion": "Al 83%"}, {"frequency_cm-1": 408, "symmetry": "A2", "area_percent_of_strongest": "<1", "kinetic_energy_and_motion": "Al 88%"}, {"frequency_cm-1": 409, "symmetry": "A1", "area_percent_of_strongest": 2, "kinetic_energy_and_motion": "Al 87%"}, {"frequency_cm-1": 437, "symmetry": "B2", "area_percent_of_strongest": "<1", "kinetic_energy_and_motion": "Al 68%, N 31%"}, {"frequency_cm-1": 451, "symmetry": "B1", "area_percent_of_strongest": 1, "kinetic_energy_and_motion": "Al 81%"}, {"frequency_cm-1": 480, "symmetry": "A1", "area_percent_of_strongest": 16, "kinetic_energy_and_motion": "Al 78%"}, {"frequency_cm-1": 484, "symmetry": "B2", "area_percent_of_strongest": "<1", "kinetic_energy_and_motion": "Al 73%, N 23%"}, {"frequency_cm-1": 501, "symmetry": "A1", "area_percent_of_strongest": 15, "kinetic_energy_and_motion": "Al 87%"}, {"frequency_cm-1": 515, "symmetry": "B2", "area_percent_of_strongest": "<1", "kinetic_energy_and_motion": "Al 78%"}, {"frequency_cm-1": 590, "symmetry": "A2", "area_percent_of_strongest": 43, "kinetic_energy_and_motion": "N 87%; stretches Ga–N"}, {"frequency_cm-1": 600, "symmetry": "A1", "area_percent_of_strongest": 100, "kinetic_energy_and_motion": "N 72%, Al 27%; stretches Al–N and Ga–N"}, {"frequency_cm-1": 606, "symmetry": "B2", "area_percent_of_strongest": 8, "kinetic_energy_and_motion": "N 70%, Al 28%; stretches Ga–N and Al–N"}, {"frequency_cm-1": 620, "symmetry": "A1", "area_percent_of_strongest": 45, "kinetic_energy_and_motion": "N 79%, Al 19%; stretches Ga–N and Al–N"}, {"frequency_cm-1": 623, "symmetry": "B2", "area_percent_of_strongest": 30, "kinetic_energy_and_motion": "N 82%, Al 15%; stretches Ga–N and Al–N"}, {"frequency_cm-1": 625, "symmetry": "B1", "area_percent_of_strongest": 25, "kinetic_energy_and_motion": "N 78%, Al 20%; stretches Ga–N and Al–N"}, {"frequency_cm-1": 639, "symmetry": "A1", "area_percent_of_strongest": 72, "kinetic_energy_and_motion": "N 95%; stretches Ga–N"}, {"frequency_cm-1": 659, "symmetry": "A2", "area_percent_of_strongest": 4, "kinetic_energy_and_motion": "N 74%, Al 26%; stretches Al–N"}, {"frequency_cm-1": 662, "symmetry": "B2", "area_percent_of_strongest": 11, "kinetic_energy_and_motion": "N 70%, Al 30%; stretches Al–N"}, {"frequency_cm-1": 665, "symmetry": "A2", "area_percent_of_strongest": 33, "kinetic_energy_and_motion": "N 70%, Al 30%; stretches Al–N"}, {"frequency_cm-1": 667, "symmetry": "B1", "area_percent_of_strongest": "<1", "kinetic_energy_and_motion": "N 97%; stretches Al–N"}, {"frequency_cm-1": 678, "symmetry": "B1", "area_percent_of_strongest": 7, "kinetic_energy_and_motion": "N 73%, Al 27%; stretches Al–N"}, {"frequency_cm-1": 678, "symmetry": "A1", "area_percent_of_strongest": 15, "kinetic_energy_and_motion": "N 82%, Al 17%; stretches Al–N"}, {"frequency_cm-1": 691, "symmetry": "B2", "area_percent_of_strongest": 3, "kinetic_energy_and_motion": "N 76%, Al 24%; stretches Al–N"}, {"frequency_cm-1": 693, "symmetry": "A1", "area_percent_of_strongest": 3, "kinetic_energy_and_motion": "N 84%, Al 16%; stretches Al–N"}, {"frequency_cm-1": 697, "symmetry": "B1", "area_percent_of_strongest": 3, "kinetic_energy_and_motion": "N 77%, Al 23%; stretches Al–N"}, {"frequency_cm-1": 699, "symmetry": "A2", "area_percent_of_strongest": "<1", "kinetic_energy_and_motion": "N 81%, Al 19%; stretches Al–N"}, {"frequency_cm-1": 705, "symmetry": "A1", "area_percent_of_strongest": 5, "kinetic_energy_and_motion": "N 86%; stretches Al–N"}, {"frequency_cm-1": 716, "symmetry": "B1", "area_percent_of_strongest": 3, "kinetic_energy_and_motion": "N 88%; stretches Al–N"}, {"frequency_cm-1": 725, "symmetry": "B2", "area_percent_of_strongest": "<1", "kinetic_energy_and_motion": "N 93%; stretches Al–N"}, {"frequency_cm-1": 732, "symmetry": "B2", "area_percent_of_strongest": 2, "kinetic_energy_and_motion": "N 93%; stretches Al–N"}, {"frequency_cm-1": 747, "symmetry": "A1", "area_percent_of_strongest": 5, "kinetic_energy_and_motion": "N 93%; stretches Al–N"}, {"frequency_cm-1": 764, "symmetry": "A2", "area_percent_of_strongest": 1, "kinetic_energy_and_motion": "N 86%; stretches Al–N"}, {"frequency_cm-1": 766, "symmetry": "B2", "area_percent_of_strongest": 1, "kinetic_energy_and_motion": "N 82%, Al 17%; stretches Al–N"}], "optical_modes_by_where_symmetry_allows_them": {"Raman": "10A2", "Raman and infrared": "13A1 + 9B1 + 13B2"}, "mean_electronic_permittivity": 4.47}, "ground_state": {"method": "r²SCAN", "program": "dft", "energy_above_hull_meV_per_atom": 2, "magnetic_order": "none"}, "notes_on_the_results": {"notes": ["The line at 639 cm⁻¹ is 72% as strong as the strongest, so the calculation's error could make them change places.", "In the vibration at 600 cm⁻¹, with the largest move of an atom taken as 0.1 Å, the first-order changes of length include −0.05 to +0.07 Å for Al–N (1.88 to 1.90 Å long) and −0.04 to +0.11 Å for Ga–N (1.95 to 1.96 Å long).", "For the three strongest lines, the sites with at least 15% of the kinetic energy are: N1 (48%) and Al2 (17%) in the A1 line at 600 cm⁻¹; N3 (45%), N1 (29%) and N2 (21%) in the A1 line at 639 cm⁻¹; N2 (43%), N3 (35%) and Al2 (19%) in the A1 line at 620 cm⁻¹. An element's sites are numbered in the structure's order.", "Polar modes are given at their transverse frequencies, with only the Raman area that is scattered within about 15 cm⁻¹ of those. Their longitudinal and oblique waves scatter at other frequencies, up to 888 cm⁻¹, and are left out of the lines, the total and the shares.", "A separate calculation of its harmonic spectrum, by frozen waves, found no imaginary mode at its own wavevectors."]}, "run_times": {"this_property": ["r²SCAN DFPT Γ-point phonons, permittivity and Born charges with their ground state (16 atoms, 54 k-points, further k-points of its own for the field's response): 25 s on 16 vCPUs (AMD EPYC).", "r²SCAN DFPT Raman tensors and χ⁽²⁾ with their ground state (16 atoms, 3×3×3 k-mesh, 252-point k-mesh for the density and further k-points of its own for the field's response): 58 s on 16 vCPUs (AMD EPYC).", "Together these used 22 vCPU-minutes."]}}